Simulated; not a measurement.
{"formula": "Zr2Co3", "space_group": "Fdd2", "property": "electric field gradients and quadrupole couplings", "method": {"name": "r²SCAN", "program": "dft", "known_error": "In our tests on 74 crystals, none a known magnet or with a U, 83 quadrupole couplings lay typically 10% from the measured ones, but small ones can be far off, and in four salts with nearly degenerate d orbitals Fe's Mössbauer splittings were mostly 1.6 to 3 times too large."}, "notes": ["The gradients are for atoms at rest. Vzz is the tensor's principal value of largest size. A coupling is the size of eQVzz/h, for the isotope's tabulated quadrupole moment Q (Stone, IAEA, INDC(NDS)-0833, 2021). A site's number counts its element's sites in the structure's order.", "The remaining notes are on the crystal's structure and ground state.", "r²SCAN puts the magnetic metals Cr, Fe and Co too low in energy beside many of their compounds, so one that has been made can seem unstable, most of all where that element is among its competing phases.", "r²SCAN can give a metal moments that are too large, or that the real one lacks, and can choose the wrong order."], "caution": "Some of these results are doubtful; see the notes after them.", "structure": {"cell": {"a": 9.101, "b": 13.312, "c": 5.035}, "sites": [["Zr", "16b", 0.0852, 0.2005, 0], ["Co", "8a", 0, 0, 0.2226], ["Co", "16b", 0.0761, 0.1283, 0.5085]], "relaxed_in": "r²SCAN", "starting_structure": "a calculated one from the Alexandria database"}, "values": {"sites": {"Zr": {"Vzz_1e21_V_per_m2": -3.3, "asymmetry": 0.92, "isotope": "91Zr", "quadrupole_coupling_size_MHz": 14.0, "highest_NQR_line_MHz": 3.76}, "Co1": {"Vzz_1e21_V_per_m2": 1.76, "asymmetry": 0.97, "isotope": "59Co", "quadrupole_coupling_size_MHz": 17.8, "highest_NQR_line_MHz": 3.43}, "Co2": {"Vzz_1e21_V_per_m2": -2.91, "asymmetry": 0.42, "isotope": "59Co", "quadrupole_coupling_size_MHz": 29.6, "highest_NQR_line_MHz": 6.22}}}, "ground_state": {"method": "r²SCAN", "program": "dft", "energy_above_hull_meV_per_atom": 120, "magnetic_order": "antiferromagnetic"}, "notes_on_the_results": {"notes": ["By Löwdin's projections, Co1's d orbitals hold 7.77 electrons, and dxy + dx²−y² − (dxz + dyz)/2 − dz² is +0.18, with z along the axis of Vzz; Co2's d orbitals hold 7.86 electrons, and dxy + dx²−y² − (dxz + dyz)/2 − dz² is +0.04, with z along the axis of Vzz. These counts move charge from anions to cations, so they compare only between sites with like neighbours, and to about 0.03 electron. A positive imbalance makes Vzz more positive, but uneven p orbitals, which aren't counted, often outweigh it.", "At Zr, a coarser mesh of k-points may change the gradient by up to a quarter, or by 0.04 × 10²¹ V/m² where it is small.", "The gradients are those of the magnetic state, whose order, uneven filling of the orbitals or slight distortion can give a site a gradient or an asymmetry that the structure's symmetry forbids. Where it makes a site's atoms differ, the largest is given. Vzz runs from ±1.49 to 1.76 at Co1, from −2.91 to −2.52 at Co2 and from −3.30 to +2.81 at Zr. An NQR line leaves out the hyperfine field of that order, which would split it.", "Where the asymmetry is near 1, Vzz's sign and axis say little.", "The remaining notes are on the crystal's structure and ground state.", "A non-collinear magnetic order, of which none was calculated, is likely to be lower.", "In its magnetic order, a distortion strains the crystal by up to 0.5% and shifts atoms by up to 0.05 Å, which is averaged out in the structure that is given."]}, "run_times": {"this_property": ["r²SCAN single point with electric field gradients, 2 runs (20 atoms, spin-polarised): 11 min (300 k-points) and 50 min (672 k-points) on 16 vCPUs (Intel Xeon).", "r²SCAN single point (20 atoms, 324 k-points, spin-polarised): 16 min on 16 vCPUs (Intel Xeon).", "Together these used 21 vCPU-hours."]}}